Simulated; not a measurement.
{"formula": "BaPdTeO6", "space_group": "P312", "property": "spin–orbit splittings at the band edges", "method": {"name": "r²SCAN with spin–orbit coupling", "program": "dft", "known_error": "In our tests on 11 semiconductors with no atom heavier than tellurium, r²SCAN's split-off energies were typically 5% under the measured ones (in Carrier and Wei, arXiv:cond-mat/0403409), while its gaps are usually too narrow, and its spin splittings have had only one test against measurement (Sakano et al., arXiv:1205.3005)."}, "notes": ["The bands, and so the gap, were made self-consistent with spin–orbit coupling, with no atom moved.", "Coordinates of k are in the reciprocal axes of the conventional cell.", "The remaining notes are on the crystal's structure and ground state.", "In our tests on compounds of Rh, Ir, Pd, Pt or Au with oxygen or a halogen, the gap in r²SCAN was typically 30 to 50% narrower than HSE06's, which may itself be too wide."], "structure": {"cell": {"a": 5.22, "c": 5.841}, "sites": [["Ba", "1a", 0, 0, 0], ["Pd", "1d", "1/3", "2/3", 0.5], ["Te", "1f", "2/3", "1/3", 0.5], ["O", "6l", 0.3798, 0.0095, 0.6873]], "relaxed_in": "r²SCAN", "starting_structure": "a calculated one from the Alexandria database"}, "values": {"r²SCAN_gap_without_the_coupling_eV": 2.01, "r²SCAN_gap_with_the_coupling_eV": 1.96, "valence_top_at": "K", "conduction_bottom_at": "near k = (0.67, −0.33, 0.04)", "valence_spin_splitting_meV": 100, "conduction_spin_splitting_meV": 10}, "ground_state": {"method": "r²SCAN", "program": "dft", "energy_above_hull_meV_per_atom": 0, "magnetic_order": "none"}, "notes_on_the_results": {"notes": ["Without the coupling, neither edge is a threefold level that lies clear of the other bands, so no split-off energy is given.", "Spins at the valence edge: the band's two branches lie 104 meV apart, with their spins along [0 0 1]. The edge is a valley away from the k-points at which time reversal makes them meet, so it has no linear coefficient. Of such points the band comes nearest to the edge at M, 140 meV lower, near which its branches part by 2αk, with α of 0.24 eV Å roughly along [0 1 0] and next to nothing across it.", "Spins at the conduction edge: the band's two branches lie 10 meV apart, with their spins along [0 0 1]. The edge is a valley away from the k-points at which time reversal makes them meet, so it has no linear coefficient. Of such points the band comes nearest to the edge at L, 201 meV higher, near which its branches part by 2αk, with α of 0.11 eV Å along [0 2 −1] and next to nothing across it."]}, "run_times": {"this_property": ["r²SCAN+SOC single point with band energies (9 atoms, 81 k-points, with a search for the band edges over many further k-points): 15 s on 16 vCPUs (AMD EPYC)."]}}